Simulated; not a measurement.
{"material": "amorphous Si₈₅Ti₁₅ oxide", "nominal_atomic_percent": {"O": 66.67, "Si": 28.33, "Ti": 5.0}, "how_its_cells_were_made": "The learned potential PET-MAD-S 1.6 cooled 6 melts of about 99 atoms (starting temperature 4100 to 4500 K) at 90 to 98 K/ps, with its pressure corrected to DFT's, to 45% of their starting temperature, and then to 300 K in a few ps. VASP, in r²SCAN+rVV10 without spin, then relaxed each glass's atoms and volume at 0 K. Springs kept the hot anions from pairing. So fast a quench leaves more disorder than a real glass has, and the composition may really crystallise or unmix.", "cell": "Number 1 of 6. One cell's values scatter about the glass's.", "atoms_in_the_cell": {"O": 66, "Si": 28, "Ti": 5}, "structure": {"method": "A learned potential's quench, last relaxed in r²SCAN+rVV10 by our DFT code.", "cubic_cell_side_angstrom": 11.477, "positions_angstrom": {"O": [[3.59, 3.32, 4.32], [4.65, 3.09, 1.86], [6.52, 6.49, 6.95], [3.89, 1.97, 6.59], [2.72, 5.74, 9.04], [10.88, 0.79, 8.03], [5.25, 0.75, 0.95], [6.95, 7.83, 10.29], [8.99, 9.65, 3.12], [8.82, 0.15, 1.35], [7.48, 9.84, 8.71], [1.45, 2.72, 5.82], [1.31, 3.44, 11.33], [7.34, 3.57, 7.83], [4.43, 11.04, 7.58], [8.64, 7.37, 1.81], [0.42, 10.21, 9.35], [3.09, 4.46, 6.73], [6.12, 10.19, 11.03], [10.87, 6.5, 6.33], [2.56, 8.05, 10.06], [6.02, 7.46, 2.23], [9.07, 1.76, 6.27], [9.36, 3.85, 2.93], [7.16, 8.93, 6.23], [2.41, 4.32, 2.18], [4.67, 4.1, 8.76], [3.52, 7.7, 2.8], [1.8, 8.9, 1.11], [1.16, 1.13, 10.06], [11.24, 5.23, 4.09], [6.94, 5.8, 0.51], [4.61, 5.4, 3.19], [2.4, 9.99, 6.13], [8.88, 5.06, 5.24], [4.4, 10.46, 4.96], [10.14, 0.4, 10.49], [7.35, 5.44, 3.11], [7.99, 0.46, 3.86], [9.09, 10.7, 6.76], [2.18, 5.92, 0.14], [2.29, 0.67, 4.33], [9.54, 7.36, 4.3], [2.3, 9.85, 3.37], [0.18, 2.69, 3.26], [9.32, 8.28, 7.63], [8.72, 9.7, 11.04], [6.01, 2.91, 11.07], [4.2, 9.87, 1.4], [5.44, 7.41, 4.73], [9.31, 5.77, 8.28], [5.59, 1.59, 8.66], [11.36, 8.01, 11.18], [10.99, 10.28, 0.88], [6.77, 5.33, 9.54], [2.27, 3.13, 8.9], [11.11, 0.44, 5.42], [7.22, 3.18, 4.46], [6.25, 0.91, 6.2], [11.07, 8.14, 2.37], [0.09, 7.29, 8.6], [6.65, 10.38, 2.16], [0.0, 4.81, 1.54], [3.48, 2.09, 11.07], [4.65, 6.5, 10.75], [4.67, 8.5, 6.91]], "Si": [[10.05, 0.52, 6.66], [3.15, 4.37, 8.34], [5.55, 10.65, 1.01], [3.06, 6.55, 10.39], [2.08, 2.43, 10.34], [5.03, 1.03, 7.25], [8.1, 10.91, 2.63], [10.17, 6.04, 4.98], [9.55, 8.16, 2.9], [9.65, 10.88, 0.19], [4.88, 6.98, 3.28], [3.01, 9.08, 2.15], [8.18, 4.35, 3.92], [3.04, 3.11, 5.83], [0.2, 8.83, 1.06], [4.02, 9.92, 6.5], [8.25, 9.44, 7.33], [6.27, 6.41, 10.65], [11.41, 0.28, 9.47], [3.83, 4.03, 2.89], [4.84, 2.23, 0.49], [7.28, 6.51, 1.91], [5.97, 7.8, 6.2], [10.97, 4.12, 2.92], [2.79, 10.65, 4.65], [1.49, 4.65, 0.9], [10.26, 6.97, 7.74], [7.31, 9.4, 10.27]], "Ti": [[7.6, 1.57, 5.22], [0.82, 8.47, 9.71], [0.77, 1.6, 4.62], [7.6, 5.32, 7.88], [6.11, 3.21, 9.25]]}}, "density": {"method": "The volume that VASP's r²SCAN+rVV10 gave after the learned potential's quench.", "known_error": "It was 4% from the measured density (root mean square) in 45 oxide glasses and dense films.", "g_per_cm3": 2.29}, "thermal_conductivity": {"method": "Calculated by the harmonic theory of Allen and Feldman, in r²SCAN+rVV10 without spin, by our plane-wave PAW DFT code. That relaxed the cell's atoms again at its volume, to 0.003 eV/Å, and found its force constants by perturbation theory, at 500 eV and Γ. They were interpolated to 4×4×4 wavevectors, with the long-ranged forces of the Born charges. A mode's diffusivity sums its couplings to the others by the heat flux, and we gave that sum's delta function a Gaussian's standard deviation of 1.4 meV, which is four spacings of the lower half of the modes. The modes have Bose–Einstein statistics, and the structure is frozen at every temperature. Anharmonicity, the long free paths of sound waves, any electrons' heat and a film's interfaces are left out.", "known_error": "It usually reads low, and it failed its check on films. For about 55 bulk oxide glasses at room temperature, it gave a median 0.8 of the measured value, and 0.65 to 1.1 for eight in ten. About a quarter of those were measured as diffusivities, which we multiplied by our own heat capacities. For 19 oxide and nitride films the median was 0.8 too, but that range was 0.5 to 1.6, and it predicted the changes between one laboratory's films no better than assuming none. In–Zn and In–Ga–Zn oxides read 0.45 to 0.75, and no oxide of Hf or Zr could be checked. Other temperatures are nearly unchecked, and the cold values can be much lower still, as Si₃N₄'s was at 100 K.", "at_300_k_w_per_m_k": 0.893, "along_x_y_and_z_at_300_k_w_per_m_k": [0.831, 0.899, 0.947], "by_temperature_w_per_m_k": {"100 K": 0.48, "150 K": 0.643, "200 K": 0.754, "250 K": 0.833, "300 K": 0.893, "400 K": 0.975, "500 K": 1.03, "600 K": 1.06}}, "dielectric_response": {"method": "Perturbation theory in r²SCAN+rVV10 by our DFT code, on a shifted 2×2×2 mesh, with the ions' part from the harmonic modes at Γ. One soft mode can dominate that part in a cell.", "known_error": "These weren't themselves checked against measurements. In 356 oxide cells both constants were a median 2% above those of a method in VASP, whose static constant erred by about 25% against measured oxides. That one was 1.6 to 1.8 times too high for five of nine films with much La or Zr, and only 0.4 to 0.6 of the four highest measured constants, those of Nb₂O₅, SrTa₂O₆, LaLuO₃ and a bismuth borate.", "electronic_dielectric_constant": 2.33, "static_dielectric_constant": 4.32, "mean_born_charges_e": {"O": -1.7, "Si": 3.36, "Ti": 3.65}}, "run_times": ["r²SCAN+rVV10 relaxation, perturbation theory with a field and Allen–Feldman sums in our DFT code (99 atoms): 532 s on 16 vCPUs (AMD EPYC)."]}